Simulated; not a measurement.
{"formula": "Bi2CuO3(SO4)", "space_group": "C2/c", "property": "relaxed structure and formation energy", "method": {"name": "r²SCAN+U (U = 3 eV on Cu)", "program": "dft", "known_error": "On oxides, oxysalts and halides of mono- and divalent Cu in our tests, each left out of the fit of its elements' energies, it missed measured formation enthalpies by 0.02 eV per atom on average. Its competing phases and elements may have used any of our builds. Put on one zero, their energies agreed within 0.13 meV per atom in nine of ten, but about one magnetic run in fifty ended in another state."}, "notes": ["A learned potential took the relaxation's first steps, and DFT finished it. No distortion of lower symmetry was looked for, except any that an order of spins or orbitals brings, so the crystal may be unstable against one.", "The values with spin–orbit coupling rest on a further run, with no atom moved and the spins started along c. All the others leave it out. In our tests on four compounds of Pb, formation energies lay 0.12 eV per atom below measured enthalpies on average without the coupling, and 0.03 below with it.", "The hull is built from a list of measured and predicted phases of these elements, in the same method. Most of those were relaxed by a learned potential and then loosely by DFT, which in a few left the potential's cell as it was.", "The energies of the metals with a U, and of O₂, F₂ and Cl₂, each have a shift that is fitted to measured formation enthalpies.", "A label such as Bi1 counts that element's sites, in the structure's order.", "Our list of phases has no other structure of this formula, so none was compared.", "Its gap is called direct or indirect in the zone of the magnetic cell, which is twice as large as the crystal's primitive cell and folds its bands.", "In our tests on ten oxides and oxychlorides of divalent Cu, the gap in r²SCAN with a U missed measured ones by 0.4 eV on average, and was from 1.0 too narrow to 0.4 too wide.", "r²SCAN+U can choose the wrong magnetic order, or give one to a crystal that really has none.", "Where Cu is beyond divalent, the gap and the moments can be false: r²SCAN with a U gave both to LaCuO₃, whose films are paramagnetic metals (Wang et al., arXiv:2504.07369, 2025)."], "caution": "Some of these results are doubtful; see the notes after them.", "values": {"formation_energy_eV_per_atom": -1.445, "energy_above_hull_meV_per_atom": 0, "band_gap_eV": 2.36, "gap_is_direct": true, "least_direct_gap_eV": 2.36, "density_g_per_cm3": 6.9, "volume_Å3_per_atom": 13.68, "magnetic_order": "antiferromagnetic", "kind_of_order_is_decided_in_this_method": true, "net_moment_μB_per_formula_unit": 0.0, "formation_energy_with_spin_orbit_eV_per_atom": -1.359, "band_gap_with_spin_orbit_eV": 2.31, "dimensions_of_bonding": 3, "is_polar": false, "nearest_neighbours_Å": {"S–O": 1.48, "Cu–O": 1.96, "Bi–O": 2.24}, "neighbours": {"Bi1": "5 O (4 at 2.24 to 2.27 and 1 at 2.76 Å) [1 more O at 3.06 Å]", "Bi2": "8 O (4 at 2.24 to 2.36 and 4 at 2.71 to 2.91 Å) [1 more O at 3.27 Å]", "Cu": "6 O (4 at 1.96 to 1.98, 1 at 2.22 and 1 at 2.83 Å) and 1 Cu at 2.78 Å [1 more O at 3.15 Å]", "S": "4 O (2 at 1.48 and 2 at 1.49 Å)", "O1 and O2": "2 Cu at 1.96 to 1.97 Å (90° apart) and 2 Bi at 2.25 Å", "O3 and O8": "1 S at 1.48 to 1.49 Å and 1 Bi at 2.71 to 2.73 Å (S–O–Bi 98 to 99°)", "O4": "1 S at 1.48 Å, 1 Cu at 2.22 Å (S–O–Cu 111°) and 1 Bi at 2.91 Å", "O5": "1 S at 1.49 Å, 2 Bi at 2.71 and 2.76 Å and 1 Cu at 2.83 Å", "O6 and O7": "1 Cu at 1.96 to 1.98 Å and 3 Bi at 2.24 to 2.36 Å"}, "shortest_distances_of_other_pairs_Å": {"Cu–S": 3.07, "Bi–Cu": 3.17, "Bi–Bi": 3.67}, "lowest_mixture_of_other_formulas": [{"formula": "Bi2O2(SO4)", "space_group": "C2/c", "share_of_atoms": 0.818, "formation_energy_eV_per_atom": -1.578, "structure_is_from": "OQMD"}, {"formula": "CuO", "space_group": "C2/c", "share_of_atoms": 0.182, "formation_energy_eV_per_atom": -0.813, "structure_is_from": "the Materials Project"}], "energy_above_that_mixture_meV_per_atom": -6}, "structure": {"cell": {"a": 20.121, "b": 5.395, "c": 14.227, "beta": 128.79}, "sites": [["Bi", "8f", 0.0861, 0.0432, 0.2393], ["Bi", "8f", 0.2288, 0.0011, 0.0697], ["Cu", "8f", 0.0838, 0.458, 0.8555], ["S", "8f", 0.1367, 0.4468, 0.6072], ["O", "4e", 0, 0.2865, 0.25], ["O", "4e", 0, 0.801, 0.25], ["O", "8f", 0.0958, 0.2082, 0.547], ["O", "8f", 0.0993, 0.3479, 0.0188], ["O", "8f", 0.1246, 0.4984, 0.6988], ["O", "8f", 0.1674, 0.2778, 0.4087], ["O", "8f", 0.1708, 0.2092, 0.898], ["O", "8f", 0.2299, 0.4289, 0.6697]], "relaxed_in": "r²SCAN+U (U = 3 eV on Cu)", "before_relaxation": {"source": "a calculated one from the Open Quantum Materials Database", "space_group": "C2/c", "cell": {"a": 19.964, "b": 5.358, "c": 14.104, "beta": 128.91}, "sites": [["Bi", "8f", 0.0845, 0.0423, 0.2325], ["Bi", "8f", 0.2273, 0.0023, 0.0709], ["Cu", "8f", 0.0847, 0.4594, 0.8549], ["S", "8f", 0.1333, 0.4489, 0.6053], ["O", "4e", 0, 0.2852, 0.25], ["O", "4e", 0, 0.8017, 0.25], ["O", "8f", 0.092, 0.2071, 0.5437], ["O", "8f", 0.0957, 0.3411, 0.0175], ["O", "8f", 0.1207, 0.4968, 0.6982], ["O", "8f", 0.1672, 0.2747, 0.4076], ["O", "8f", 0.1709, 0.2088, 0.8967], ["O", "8f", 0.228, 0.4306, 0.6699]]}}, "notes_on_the_results": {"notes": ["Through its 5 O, Bi1 shares a face with 1 Cu, edges with 3 Bi and 1 Cu, and corners with 1 Bi (Bi–O–Bi 128°), 2 Cu and 1 S. Through its 8 O, Bi2 shares a face with 1 Cu, edges with 4 Bi, 1 Cu and 1 S, and corners with 1 Bi, 1 Cu and 2 S. Through its 6 O, Cu shares faces with 2 Bi, edges with 2 Bi and 1 Cu, and corners with 3 Bi and 2 S. Through its 4 O, S shares an edge with 1 Bi, and corners with 3 Bi and 2 Cu.", "The strongest bonds, judged by their lengths, form layers, but the longer bonds between those, of which the shortest is Bi–O at 2.71 Å, add up to enough for the network to count as three-dimensional. They wouldn't if all were about 0.1 Å longer, so calling it three-dimensional says little about how firmly the layers hold.", "The formation energy is relative to rhombohedral Bi, Cu's fitted energy, orthorhombic S₈ and O₂'s fitted energy.", "Occupations of the d shells' natural orbitals, out of 1 for each spin, with U = 3 eV on Cu: Cu, majority 1.00 × 3, 0.99 × 2 and minority 1.00 × 3, 0.99, 0.34.", "The electrons with a U may settle in several states, and this is the lowest that a search found in this cell."]}, "run_times": {"relaxation_and_ground_state": ["The learned potential PET-MAD, first guess at the structure, which DFT may not use (44 atoms): 21 s on 4 vCPUs (AMD EPYC).", "r²SCAN+U single point, 19 runs: from 9 s (44 atoms, 24 k-points, light settings) to 80 s (88 atoms, 12 k-points, spin-polarised, light settings) on 16 vCPUs, summing to 9.8 min.", "r²SCAN+U search for the lowest filling of the orbitals (44 atoms, 5 k-points, spin-polarised, light settings): 9.5 min on 4 vCPUs (AMD EPYC).", "r²SCAN+U search for the lowest filling of the orbitals (88 atoms, 4 k-points, spin-polarised, light settings): 69 s on 16 vCPUs (AMD EPYC).", "r²SCAN+U relaxation, 4 runs (spin-polarised): from 57 s (44 atoms, 96 k-points, 2 steps) to 4.7 min (88 atoms, 48 k-points, 5 steps) on 16 vCPUs (AMD EPYC), summing to 7.7 min.", "r²SCAN+U single point with band energies, 3 runs (88 atoms, spin-polarised): from 64 s (6 k-points, bands at 11 k-points) to 5.8 min (48 k-points, bands at 59 k-points) on 16 vCPUs (AMD EPYC), summing to 12 min.", "r²SCAN+U+SOC single point with band energies (88 atoms, 6 k-points, bands at 11 k-points): 4.7 min on 16 vCPUs (AMD EPYC).", "Together these used 10 vCPU-hours."]}}